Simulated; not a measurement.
{"formula": "Mg8Zn2Sn", "space_group": "C2/m", "property": "optical response and colour of a metal", "method": {"name": "r²SCAN", "program": "dft", "known_error": "In our tests on 21 metals, its reflectance near 633 nm missed the measured one by 4 percentage points in the median, but by 19 to 28 in copper, TiN and AuAl₂, and in an earlier test by 38 in VN."}, "notes": ["The spectrum is that of independent particles, without local fields or spin–orbit coupling. The free electrons' damping isn't calculated, but taken as 0.1 eV. The transitions between bands are smeared by 0.1 eV, and their lifetimes, which would smooth peaks and dips, are left out.", "A reflectance is a flat surface's at normal incidence, and the colour is that of its mirror reflection in daylight. They and ε are means over polarisations. The film is free-standing and has that mean ε, and the sunlight is AM1.5G. The sphere is far smaller than the wavelength, and a value for a range is a mean over photon energy.", "The lowest plasmon is taken as the first energy at which ε₁ rises through zero with an ε₂ under 2, or under 5 if that zero is sharp. The strongest peak of energy loss can lie far higher. Over 8 eV ε₁ often grazes zero, so the plasmon can be many eV wide, and another zero could have counted. Its energy hasn't been tested against measurement."], "structure": {"cell": {"a": 15.866, "b": 4.542, "c": 6.979, "beta": 113.72}, "sites": [["Mg", "4i", 0.1004, 0, 0.4681], ["Mg", "4i", 0.1767, 0, 0.9353], ["Mg", "4i", 0.3147, 0, 0.7251], ["Mg", "4i", 0.4709, 0, 0.251], ["Zn", "4i", 0.3128, 0, 0.3259], ["Sn", "2a", 0, 0, 0]], "relaxed_in": "r²SCAN", "starting_structure": "a calculated one from the Alexandria database"}, "values": {"unscreened_plasma_energy_of_free_electrons_eV": 5.57, "least_unscreened_plasma_energy_over_polarisations_eV": 5.41, "polarisation_of_plasmon_and_onset": "none, as they are those of the mean ε", "lowest_plasmon_eV": 11.72, "interband_onset_eV": null, "reflectance_percent": {"450 nm": 81, "550 nm": 79, "633 nm": 78, "650 nm": 78}, "permittivity_at_633_nm": {"ε1": -27, "ε2": 29}, "interband_ε2": {"0.5 eV": 98, "0.75 eV": 51, "1 eV": 48, "1.25 eV": 59, "1.5 eV": 48, "2 eV": 27, "3 eV": 7.7, "5 eV": 1.4}, "plasmonic_quality_−ε1/ε2_at_633_nm": 0.93, "colour_CIELAB": {"L*": 91, "a*": -1, "b*": -1, "C*": 2}, "sunlight_absorbed_by_an_opaque_piece_percent": 22, "daylight_through_a_10_nm_film_percent": 14, "width_of_hyperbolic_range_eV": 0.0, "absorption_of_a_small_sphere_in_water_um2_per_um3": {"400 to 700 nm": 7.4, "700 to 1350 nm": 2.5}, "mean_interband_ε2_from_800_to_2500_nm": 56}, "ground_state": {"method": "r²SCAN", "program": "dft", "energy_above_hull_meV_per_atom": 55, "magnetic_order": "none"}, "notes_on_the_results": {"notes": ["The free electrons' plasma energy is 5.57 eV (5.7 along a, 5.6 along b and 5.4 perpendicular to the ab plane). With the transitions between bands, the lowest plasmon lies at 11.72 eV, where the mean ε₁ rises through zero and ε₂, with the free electrons' part, is 0.18.", "The mean ε₂ of the transitions between bands is already over 1 at 0.3 eV, the lowest energy that is looked at, so no onset is given. A clear window, in which it stays under 1 just above the plasmon, is looked for only where the plasmon lies under 5 eV.", "At 633 nm, depending on the polarisation, the reflectance runs from 75 to 81%, a contrast of 6 points.", "The absorption of a small sphere of it in water has no strong, clear peak between 0.5 and 5 eV, but rises to 152 μm² per μm³ by 5 eV. The sphere's plasmon needs ε₁ near −3.5 and a small ε₂.", "From 1.10 eV to 1.18 eV, ε₁ is negative for one polarisation and positive for another. But to count as hyperbolic it has to be larger in size than ε₂ in both, and no such range is 0.05 eV wide. Within that stretch it comes nearest at 1.13 eV, where ε is −24 + 61i at 7° from a and 1.4 + 62i nearly perpendicular to the ab plane."]}, "run_times": {"this_property": ["r²SCAN single point with independent-particle optics (11 atoms, 300 k-points, 127 bands, k·p interpolation between the k-points): 47 s on 16 vCPUs (AMD EPYC)."]}}